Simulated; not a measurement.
{"series": "Knocking atoms off Si(110), with one H on each top Si atom, then modified (H replaced by F: 6 in the cell, or 4.8 per nm²), along the normal", "what_changes": "the kicked atoms", "about": "These values are gathered from the members' own records, and the series may have further members that aren't given here. A pair of members is compared in the methods that have both. The methods disagree on it if two put it in opposite orders, each by more than any stated margin, and it's otherwise too close to tell if one is within that margin. Signs are counted likewise. A percentage is null where the mean size is within the margin. Agreement between methods doesn't show that they're right.", "quantities": [{"quantity": "the least kick that takes it off, in eV", "methods_and_checks": ["Molecular dynamics in r²SCAN in VASP, on few k-points, with each threshold found to within 3%. Where surfaces are compared, each has one site, chosen for its few bonds to the host, and beside a foreign atom if any is. It needn't be the easiest site. A group's atoms all get the same velocity, and the threshold for a recoil of just one of them could be quite different. A sample was searched again in other functionals. Three thresholds in r²SCAN were checked against electron-beam damage. A threshold's largest part is the energy to free an atom, which was checked by 24 elements' cohesive energies, without zero-point or spin–orbit terms. In r²SCAN those are a mean of 0.36 eV (6%) off, and the differences between elements 0.51 eV (25%), of which 94% have the right sign. The three thresholds meet the marks that were set beforehand, but those differences miss theirs, of 20%, so a comparison between elemental solids is rough."], "members": [{"member": "F from atom 49, with 1 bond to Si", "r²SCAN": 7.01}, {"member": "SiF from atom 45, with 3 bonds to Si", "note": "After a weaker kick it comes back while moving fast sideways, and might then bounce off.", "r²SCAN": 9.25}]}, {"quantity": "the frozen removal energy, in eV", "methods_and_checks": ["In VASP, on few k-points. The energy to take the kicked atoms far away with every atom frozen, theirs and the slab's, as single points on the r²SCAN structure. The slab and the free atoms are each neutral, and each the lowest that a few starting spins led to. The other methods start from r²SCAN's electronic states, and only rVV10 has long-range dispersion. Nothing relaxes, so it's more than a desorption energy. It can't be measured."], "members": [{"member": "F from atom 49, with 1 bond to Si", "r²SCAN": 5.77, "r²SCAN+rVV10": 5.82, "PBEsol": 6.14, "RPBE": 5.53, "HSE06": 5.66}, {"member": "SiF from atom 45, with 3 bonds to Si", "r²SCAN": 6.57, "r²SCAN+rVV10": 6.76, "PBEsol": 6.51, "RPBE": 5.76, "HSE06": 6.61}], "agreement": {"margin": 0.1, "all methods": {"on_each_member's_sign": {"agree": 2, "disagree": 0}, "on_each_pair's_order": {"agree": 1, "disagree": 0}}, "r²SCAN+rVV10 against r²SCAN": {"on_each_member's_sign": {"agree": 2, "disagree": 0}, "on_each_pair's_order": {"agree": 1, "disagree": 0}, "mean_difference": 0.12, "mean_absolute_difference_as_percent_of_the_mean_size": 1.9, "mean_absolute_difference_in_changes_between_members_as_percent_of_their_mean_size": 17.5}, "PBEsol against r²SCAN": {"on_each_member's_sign": {"agree": 2, "disagree": 0}, "on_each_pair's_order": {"agree": 1, "disagree": 0}, "mean_difference": 0.155, "mean_absolute_difference_as_percent_of_the_mean_size": 3.5, "mean_absolute_difference_in_changes_between_members_as_percent_of_their_mean_size": 53.8}, "RPBE against r²SCAN": {"on_each_member's_sign": {"agree": 2, "disagree": 0}, "on_each_pair's_order": {"agree": 1, "disagree": 0}, "mean_difference": -0.525, "mean_absolute_difference_as_percent_of_the_mean_size": 8.5, "mean_absolute_difference_in_changes_between_members_as_percent_of_their_mean_size": 71.3}, "HSE06 against r²SCAN": {"on_each_member's_sign": {"agree": 2, "disagree": 0}, "on_each_pair's_order": {"agree": 1, "disagree": 0}, "mean_difference": -0.035, "mean_absolute_difference_as_percent_of_the_mean_size": 1.2, "mean_absolute_difference_in_changes_between_members_as_percent_of_their_mean_size": 18.7}}}]}